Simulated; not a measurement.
{"formula": "SrBi3Fe3TiO12", "space_group": "R3", "property": "orbital make-up of the electronic states", "method": {"name": "r²SCAN+U (U = 2.5 eV on Fe and 1.4 eV on Ti), with Löwdin's projections of the states", "program": "our DFT code", "known_error": "In our tests on eleven compounds of Cr to Ni, VASP's U, which acts on other orbitals than our DFT code's, gave the d states 1 to 9 points more of the valence edge, in one made the lowest empty state another band's, and moved the d states' centre up by up to 0.4 eV and the anion's p down by up to 0.6 in the five where those were compared, while another choice of orbitals often changes a share by 10 to 60% of itself."}, "notes": ["Our DFT code projects the states on free atoms' orbitals, made orthogonal by Löwdin's method, and our own script averages over energy, so counts and shares are approximate.", "A shell's centre is the mean energy of the middle 80% of its filled states, over all its element's atoms, and its marks are the means around their 10% and 90% points. Its count includes its share of the bonds, so a formally empty shell has one too.", "What a shell has below the lowest energy that is counted, as in the 2s bands of N, O and F, is left out, so its count can be short.", "Energies are from the valence-band top, and states are counted down to −12 eV, or −17 for Bi 6s. A shell may have gaps between its marks, so its centre is a mean and needn't be a level. Weight in a distant band can pull a mark far out, and the centre too.", "The U lowers the filled states of the shell that it acts on and raises the empty ones, so these figures depend on its size.", "The shares of the highest filled and the lowest empty state are means over any states that are degenerate with them. Those within 0.3 eV can differ, since a flatter band nearby can outweigh that state.", "The rest of the states lies in shells that aren't named, such as most elements' outer s, or in no orbital, as between the atoms. Most metals' empty p shells aren't projected on, so their neighbours' counts and shares take in part of that weight.", "The empty d shell of Sr is projected on for the shares, and not for the counts.", "The d shell of Sr is wide enough to take in part of the neighbours' states, so its weight in the filled states can be too high.", "These states are calculated without spin–orbit coupling, which would split Bi 6p.", "The remaining notes are on the crystal's structure and ground state.", "In our tests on oxides, the gap in r²SCAN with a U missed measured ones by 0.5 eV on average, and was about as often too wide as too narrow.", "r²SCAN+U can choose the wrong magnetic order, or give one to a crystal that really has none."], "values": {"filled_shells": {"Bi 6s": {"electrons_per_atom": 1.8, "centre_eV": -8.27, "lower_mark_eV": -9.7, "upper_mark_eV": -0.9}, "Bi 6p": {"electrons_per_atom": 1.3, "centre_eV": -3.5, "lower_mark_eV": -5.4, "upper_mark_eV": -1.4}, "Fe 3d": {"electrons_per_atom": 5.7, "centre_eV": -5.48, "lower_mark_eV": -6.6, "upper_mark_eV": -1.5}, "Ti 3d": {"electrons_per_atom": 1.9, "centre_eV": -3.09, "lower_mark_eV": -4.9, "upper_mark_eV": -1.2}, "O 2p": {"electrons_per_atom": 5.1, "centre_eV": -2.46, "lower_mark_eV": -5.2, "upper_mark_eV": -0.6}}, "shares_within_0.3_eV_of_the_valence_band_top_percent": {"O 2p": 80, "Fe 3d": 8, "Bi 6s": 7, "Bi 6p": 2, "Ti 3d": 1, "the rest": 2}, "shares_within_0.3_eV_of_the_conduction_band_bottom_percent": {"Fe 3d": 85, "O 2p": 7, "Ti 3d": 3, "Bi 6p": 3, "the rest": 1}, "shares_of_the_highest_filled_state_percent": {"O 2p": 83, "Bi 6s": 7, "Fe 3d": 7, "Bi 6p": 1, "Ti 3d": 1, "the rest": 2}, "shares_of_the_lowest_empty_state_percent": {"Fe 3d": 82, "Bi 6p": 7, "O 2p": 6, "Ti 3d": 3, "the rest": 2}}, "structure": {"cell": {"a": 5.583, "c": 27.643}, "sites": [["Sr", "3a", 0, 0, -0.0003], ["Bi", "3a", 0, 0, 0.2378], ["Bi", "3a", 0, 0, 0.4873], ["Bi", "3a", 0, 0, 0.7373], ["Fe", "3a", 0, 0, 0.1281], ["Fe", "3a", 0, 0, 0.3762], ["Fe", "3a", 0, 0, 0.8796], ["Ti", "3a", 0, 0, 0.6237], ["O", "9b", 0, 0.5632, 0.2592], ["O", "9b", 0.1088, 0.3507, 0.8448], ["O", "9b", 0.1145, 0.7676, 0.0932], ["O", "9b", 0.1272, 0.3556, 0.3441]], "relaxed_in": "r²SCAN+U (U = 2.5 eV on Fe and 1.4 eV on Ti)", "starting_structure": "a calculated one from the Materials Project"}, "ground_state": {"method": "r²SCAN+U", "program": "our DFT code", "energy_above_hull_meV_per_atom": 17, "magnetic_order": "antiferromagnetic"}, "run_times": {"this_property": ["Our DFT code, r²SCAN+U single point with density of states, 2 runs (40 atoms, 5×5×5 k-mesh, 12×12×12 k-mesh for the density of states, spin-polarised): 21 to 24 min each on 16 vCPUs (AMD EPYC).", "Of these, the runs added for the analysis of the shells (methods run: r²SCAN+U) used 6.4 vCPU-hours.", "Of these, the runs added for the analysis of the band edges (methods run: r²SCAN+U) used 5.7 vCPU-hours.", "A calculation may also rest on runs that weren't added for it."]}}